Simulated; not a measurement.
{"formula": "BaTaF7", "space_group": "Pa-3", "property": "point defect", "of": {"defect": "Ti on Ta's site"}, "method": {"name": "HSE06 supercell at one k-point, with the atoms held where r²SCAN left them after a search in PBEsol, and corrected for its size", "program": "VASP 6.6.1, with our DFT code for the band gap and the permittivities, and pydefect 0.10.1 for the correction"}, "notes": ["Where Ti has a partly filled d or f shell, its levels are less sure, since its structures and spins come from semilocal functionals, and a hybrid too can misplace such a shell.", "Each charge's spin was chosen at a k-point that splits degenerate levels, and in PBEsol unless another came close there, so a higher one may be the true one. Only the nearest neighbours are listed, so longer bonds may be left out.", "The remaining notes are on the crystal's structure and ground state.", "The gap of a halide in r²SCAN is typically 25 to 35% too narrow, by our tests."], "caution": "Some of these results are doubtful; see the notes after them.", "values": {"host_band_gap_eV": 8.06, "stable_charges": null, "transition_levels": [{"charges": "+1/0", "above_valence_band_eV": null, "below_conduction_band_eV": null}, {"charges": "0/-1", "above_valence_band_eV": 2.25, "below_conduction_band_eV": 5.82}, {"charges": "-1/-2", "above_valence_band_eV": 7.03, "below_conduction_band_eV": 1.03}]}, "structure": {"cell": {"a": 9.908}, "sites": [["Ba", "4a", 0, 0, 0], ["Ba", "4b", 0.5, 0.5, 0.5], ["Ta", "8c", 0.2234, 0.2234, 0.2234], ["F", "8c", 0.3358, 0.3358, 0.3358], ["F", "24d", 0.0529, 0.1178, 0.2561], ["F", "24d", 0.1008, 0.1348, 0.7747]], "relaxed_in": "r²SCAN", "starting_structure": "a calculated one from the Materials Project"}, "ground_state": {"method": "r²SCAN", "program": "our DFT code", "energy_above_hull_meV_per_atom": 0, "magnetic_order": "none"}, "notes_on_the_results": {"notes": ["Charges from +1 to −2 were calculated, in a supercell of 72 atoms whose images lie 9.9 Å apart. There, at one mean-value k-point, away from Γ, VASP relaxed 13 defect structures with PBEsol, and then, with r²SCAN, the best at each charge that the defect held. A relaxation stops, often at its first step in the second functional, once it is predicted to gain under 4 meV more in the first or 8 meV in the second, and that gain is counted. One that runs out of steps may have up to 50 meV left. The size correction (after Kumagai and Oba) uses a static permittivity of 10.0.", "VASP then ran HSE06 on four of the defect's structures and on the perfect cell, with the atoms held. Those are the states that were stable in r²SCAN or might become so, with any other spin that lay lowest in PBEsol but that neither of the two could hold, and the hybrid hasn't tested any other charge. The valence-band top is the perfect cell's highest level, moved by r²SCAN's step from its k-point to the true top, and the gap of 8.1 eV is HSE06's by our DFT code. These values leave out spin–orbit coupling, which narrows the ground state's gap by 0.06 eV.", "The study in r²SCAN has these doubts. At a charge of +1, but for the move of the valence-band top to HSE06's, holes are bound hardly more deeply than in the perfect crystal, if at all, and may lie on the host. So that charge isn't counted. Whether a charge more positive than 0 is stable isn't known, since that turns on an energy that this method can't give. The hybrid ran only on its structures, so a level beside a charge of +1 isn't settled here either.", "As the Fermi level rises through the gap, the defect's charge seems to go from +1 to 0, then −1, then −2. (+1/0) isn't settled, and came out 0.25 eV above the valence-band top and 7.81 eV below the conduction-band bottom. (0/−1) lies 2.25 eV above the valence-band top and 5.82 eV below the conduction-band bottom. (−1/−2) lies 7.03 eV above the valence-band top and 1.03 eV below the conduction-band bottom.", "Counting from the valence-band top, the study from r²SCAN's energies, in the same gap, has (+1/0) at 1.01 eV; (0/−1) at 2.35 eV; (−1/−2) at 7.37 eV. Not all of that study's levels are settled.", "At a charge of −1, it has 7 F at 1.90 to 2.04 Å, where Ta had 7 F at 1.93 to 2.01 Å. At a charge of −2, with one unpaired electron and 98% of the atoms' spin on one Ti, it has 7 F at 2.01 to 2.10 Å, where Ta had 7 F at 1.93 to 2.01 Å. At a charge of 0, with one unpaired electron and 95% of the atoms' spin on two F, it has 7 F at 1.85 to 2.03 Å, where Ta had 7 F at 1.93 to 2.01 Å, and lies 0.3 Å off the site. At a charge of +1, with two unpaired electrons and 84% of the atoms' spin on four F, it has 7 F at 1.83 to 2.04 Å, where Ta had 7 F at 1.93 to 2.01 Å, and lies 0.3 Å off the site.", "At a charge of +1, HSE06 leaves a force of 1.6 eV/Å, net of any in the perfect cell, on an atom, so that state might gain up to some tenths of an eV by relaxing.", "In the study in r²SCAN, the last electron at a charge of −2 is bound hardly more deeply, if at all, than one that traps itself in the perfect crystal, which gains 1.36 eV with its self-interaction avoided. So it may belong or pass to the host, and that charge may not be stable. HSE06 often makes so wide a gap too narrow, by a few tenths of an eV or, in the widest, by over 2 eV, so levels may lie further from one edge or both than is given, and one just inside the true gap may be missed.", "The remaining notes are on the crystal's structure and ground state.", "Learned potentials relaxed some other structures of this formula and put them higher, and DFT didn't calculate them, so one may still be lower."], "on_the_method": {"known_error": "Only two deep acceptors' levels were checked, which were 0.06 and 0.13 eV deeper than measured."}}, "run_times": {"this_property": ["Our DFT code, r²SCAN single point (72 atoms, 3×3×3 k-mesh): 11 s on 16 vCPUs (AMD EPYC).", "Our DFT code, HSE06 single point with band energies (72 atoms, 2×2×2 k-mesh, bands at 2 k-points): 5.7 min on 32 vCPUs (AMD EPYC).", "Our DFT code, r²SCAN single point with band energies (72 atoms, 3×3×3 k-mesh, bands at 4 k-points): 15 s on 16 vCPUs (AMD EPYC).", "Our DFT code, r²SCAN DFPT Γ-point phonons, permittivity and Born charges with their ground state (72 atoms, 3×3×3 k-mesh, further k-points of its own for the field's response): 5.8 min on 16 vCPUs (AMD EPYC).", "pydefect, finite-size charge corrections, 16 runs: 2 to 3 s each on 4 vCPUs (Intel Xeon), summing to 39 s.", "Its runs, timed or not, include those on the perfect crystal, and the semilocal search for the defect's structures."]}}